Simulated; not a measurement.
{"formula": "LaNbRu", "space_group": "P4/nmm", "property": "Mössbauer parameters", "of": {"nucleus": "99Ru"}, "method": {"name": "r²SCAN", "program": "dft", "known_error": "In our tests its isomer shifts missed 11 measured ones by 0.06 mm/s on average, of a range of 1.9."}, "notes": ["The parameters are for atoms at rest. Velocities are for the γ ray of 89.4 keV. The coupling is eQVzz, for the excited level's tabulated quadrupole moment Q of +231 mb (Stone, IAEA, INDC(NDS)-0833, 2021).", "The isomer shift is against Ru metal, from the density at the nucleus by a straight line that is fitted to the measured shifts of 11 sites. Four of those are complex ions, which we calculated in salts of our own choice. We haven't compared this nucleus's calculated couplings with measured ones."], "caution": "Some of these results are doubtful; see the notes after them.", "structure": {"origin_choice": 2, "cell": {"a": 4.561, "c": 6.667}, "sites": [["La", "2c", 0.25, 0.25, 0.3666], ["Nb", "2a", 0.75, 0.25, 0], ["Ru", "2c", 0.25, 0.25, 0.8185]], "relaxed_in": "r²SCAN", "starting_structure": "a calculated one from the Open Quantum Materials Database"}, "values": {"sites": {"Ru": {"isomer_shift_mm_per_s": 0.32, "quadrupole_coupling_mm_per_s": 0.18, "Vzz_1e21_V_per_m2": 2.33, "asymmetry": 0, "Vzz_axis": "along c"}}}, "ground_state": {"method": "r²SCAN", "program": "dft", "energy_above_hull_meV_per_atom": 87, "magnetic_order": "none"}, "notes_on_the_results": {"notes": ["At Ru, a coarser mesh of k-points changes the quadrupole coupling by 0.02 mm/s.", "By Löwdin's projections, Ru's d orbitals hold 7.37 electrons, and dxy + dx²−y² − (dxz + dyz)/2 − dz² is −0.16, with z along the axis of Vzz. These counts move charge from anions to cations, so they compare only between sites with like neighbours, and to about 0.03 electron. A positive imbalance makes Vzz more positive, but uneven p orbitals, which aren't counted, often outweigh it."]}, "run_times": {"this_property": ["r²SCAN single point with electric field gradients (6 atoms, 2,916 k-points): 17 s on 16 vCPUs (Intel Xeon).", "r²SCAN single point with electric field gradients (6 atoms, 1,372 k-points): 34 s on 4 vCPUs (Intel Xeon).", "r²SCAN single point (6 atoms, 640 k-points): 39 s on 4 vCPUs (Intel Xeon).", "Together these used 9.4 vCPU-minutes."]}}